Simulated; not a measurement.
{"formula": "ScAl7N8", "space_group": "Cm", "property": "point defect", "of": {"defect": "Cr on Sc's site"}, "method": {"name": "r²SCAN supercell at one k-point, searched from several starting structures in PBEsol, corrected for its size, and set against HSE06's band edges, with the energies of the states that are stable or nearly so from a larger supercell of 128 atoms", "program": "VASP 6.6.1, with our DFT code for the band edges and the permittivity, and pydefect 0.10.1 for the correction", "known_error": "Twenty-nine levels of Ti to Cu, nearly all in tetrahedral semiconductors, were 0.2 eV from measured ones on average, but both in gaps of over 3.5 eV were 0.8 too high; formation energies were 0.5 eV off for Schottky and Frenkel pairs, nearly all in halides, and a like calculation of neutral oxygen vacancies was 0.8 eV off; those tests had no larger supercell."}, "notes": ["Charges from +3 to −3 were calculated, in a supercell of 64 atoms whose images lie 9.8 Å apart. There, at one mean-value k-point, away from Γ, VASP relaxed 43 defect structures with PBEsol, and then, with r²SCAN, the best at each charge that the defect held. A relaxation stops, often at its first step in the second functional, once it is predicted to gain under 4 meV more in the first or 8 meV in the second, and that gain is counted. One that runs out of steps may have up to 50 meV left. The size correction (after Kumagai and Oba) uses a static permittivity of 8.4 to 10.0 by axis.", "The remaining notes are on the crystal's structure and ground state.", "The gap in r²SCAN is typically 20 to 30% too narrow, by our tests."], "caution": "Some of these results are doubtful; see the notes after them.", "structure": {"cell": {"a": 10.037, "b": 6.321, "c": 7.426, "beta": 132.42}, "sites": [["Sc", "2a", 0, 0, 0], ["Al", "2a", 0.0914, 0, 0.6677], ["Al", "2a", 0.5068, 0, 0.0055], ["Al", "2a", 0.5827, 0, 0.6645], ["Al", "4b", 0.2544, 0.253, 0.5017], ["Al", "4b", 0.3413, 0.2476, 0.1728], ["N", "2a", 0.2063, 0, 1.0004], ["N", "2a", 0.2828, 0, 0.6683], ["N", "2a", 0.7004, 0, 0.0034], ["N", "2a", 0.762, 0, 0.6476], ["N", "4b", 0.0329, 0.2643, 0.1804], ["N", "4b", 0.4455, 0.2523, 0.5033]], "relaxed_in": "r²SCAN", "starting_structure": "an ordered model of a disordered alloy, made by putting other elements into a structure from the Materials Project or the Crystallography Open Database and relaxing it with the learned potential PET-OMat"}, "values": {"host_band_gap_eV": 5.35, "stable_charges": [3, 2, 1, 0, -1, -2], "transition_levels": [{"charges": "+3/+2", "above_valence_band_eV": 0.46, "below_conduction_band_eV": 4.89}, {"charges": "+2/+1", "above_valence_band_eV": 0.92, "below_conduction_band_eV": 4.42}, {"charges": "+1/0", "above_valence_band_eV": 3.19, "below_conduction_band_eV": 2.16}, {"charges": "0/-1", "above_valence_band_eV": 4.15, "below_conduction_band_eV": 1.2}, {"charges": "-1/-2", "above_valence_band_eV": 5.18, "below_conduction_band_eV": 0.17}], "formation_energy_with_fermi_level_at_valence_band_top_eV": {"+3": -4.12, "+2": -3.67, "+1": -2.74, "0": 0.45, "-1": 4.6, "-2": 9.78}, "formation_energy_with_fermi_level_in_mid_gap_eV": -0.07, "growth_for_these_energies": {"favours_the_defect": "most", "chemical_potentials_from_elements_at_0_K_eV": {"Cr": -0.77, "Sc": -3.33}, "in_equilibrium_with": ["the phases into which the crystal would decompose, in its place", "solid AlN from the Materials Project", "solid ScCrN₂ from our own calculations"]}, "unpaired_electrons": {"+3": 0, "+2": 1, "+1": 2, "0": 3, "-1": 4, "-2": 5}, "capture_of_a_carrier": {"charge_before": 0, "captures": "hole", "zero_phonon_line_eV": 3.19, "relaxation_energy_eV": 0.72, "mean_phonon_energy_meV": 85, "huang_rhys_factor": 8.5, "classical_barrier_to_nonradiative_capture_eV": 2.13, "emission_peak_if_radiative_eV": 2.47, "emission_width_at_300_K_eV": 0.6}}, "ground_state": {"method": "r²SCAN", "program": "our DFT code", "energy_above_hull_meV_per_atom": 84, "magnetic_order": "none"}, "notes_on_the_results": {"notes": ["Aligned by the mean electrostatic potential, HSE06's valence-band top lies 0.64 eV below r²SCAN's, and its conduction-band bottom 0.03 eV above r²SCAN's, whose gap is 4.67 eV with the supercell's settings. Unless it is said below, a deep level stays put while those edges move, so its depth changes by that edge's shift.", "With r²SCAN, VASP also relaxed the states that are stable or nearly so in a larger supercell, of 128 atoms whose images lie 11.9 Å apart, and corrected them likewise. That changed their energies by +0.01 eV at +3, +0.01 eV at +2, 0.00 eV at +1, 0.00 eV at 0, −0.03 eV at −1 and −0.04 eV at −2. The results include those changes, while the structures, the relaxation that follows a capture and any other state's energy are the first cell's. Counting from the valence-band top, the first cell alone gave (+3/+2) at 0.45 eV; (+2/+1) at 0.93 eV; (+1/0) at 3.19 eV; (0/−1) at 4.18 eV; (−1/−2) at 5.20 eV.", "At a charge of +3, it has 4 N at 1.76 Å, where Sc had 4 N at 2.02 to 2.07 Å. At a charge of +2, with one unpaired electron and 85% of the atoms' spin on one Cr, it has 4 N at 1.81 to 1.83 Å, where Sc had 4 N at 2.02 to 2.07 Å. At a charge of +1, with two unpaired electrons and 94% of the atoms' spin on one Cr, it has 4 N at 1.86 to 1.90 Å, where Sc had 4 N at 2.02 to 2.07 Å. At a charge of 0, with three unpaired electrons and 96% of the atoms' spin on one Cr, it has 4 N at 1.94 to 1.97 Å, where Sc had 4 N at 2.02 to 2.07 Å. At a charge of −1, with four unpaired electrons and 95% of the atoms' spin on one Cr, it has 4 N at 2.01 to 2.05 Å, where Sc had 4 N at 2.02 to 2.07 Å.", "These energies put the crystal 84 meV per atom above its competing phases of other formulas, so it is taken as level with them, which narrows the chemical potentials' range or fixes them.", "At a charge of 0 the defect can capture a hole from the valence-band top, which frees 3.19 eV. The atoms then move, by 0.9 amu^½ Å in mass-weighted distance, and give 0.72 eV to phonons, so the emission peaks at 2.47 eV. Of that relaxation, 0.24 eV is the correction for the cell's size, mostly for the ions' polarisation beyond it. The motion and its forces are only those within the cell. By the forces that set off that motion, the phonons' mean energy is 85 meV, and so the Huang–Rhys factor is 8.5. That makes the band 0.58 eV wide at half its height in the cold, and 0.60 eV at 300 K. The two states' parabolas cross 2.1 eV up, which is the classical barrier to capture without light. Any error in HSE06's gap passes into these energies. Stiff modes rule the phonons' mean energy, so the Huang–Rhys factor is a lower bound. This isn't the light of a transition within Cr's own d or f shells, which wasn't calculated. The hole is taken from its band's edge, though by this method it first traps itself in this crystal, by 0.41 eV, which would lower the zero-phonon line by as much. In our tests in GaN, this method's emission peaks were 0.15 to 0.9 eV too low.", "At a charge of +1 at least one starting structure didn't settle, or rearranged the whole cell, and is left out. Where Cr has a partly filled d or f shell, its levels are less sure, since r²SCAN misplaces such a shell. That near the conduction-band bottom, and at so high a charge, (−1/−2) may not lie in the gap at all, given the error of the correction for the cell's size.", "With the Fermi level at the valence-band top, the formation energy is 16.43 eV at a charge of −3. By these runs that charge is never stable, and in a larger cell the defect may not keep it.", "N₂ is taken as no richer than at 1000 K and 1 bar, and all else is at 0 K. With the Fermi level less than 2.74 eV above the valence-band top, or less than 0.75 eV below the conduction-band bottom, its energy is below zero, so it would form until it had pushed the Fermi level back. No growth is in equilibrium with so unstable a crystal. Its own atoms' chemical potentials are on average 0.08 eV higher than those that are used, and one element's may be several times that, which would shift the formation energies, but not the levels.", "The size correction reaches 2.2 eV in the first supercell, so the energy at a charge of +3 is less sure. The level (+3/+2) lies inside r²SCAN's own valence band, and would leave the gap if it moved with that edge to HSE06's. By this method, the last hole at a charge of +3 is bound hardly more deeply, if at all, than one that traps itself in the perfect crystal, which gains 0.41 eV with its self-interaction avoided. So it may belong or pass to the host, and that charge may not be stable. Its structure at a charge of −2 isn't described here, and may differ by bonds that are broken or made. Only the nearest neighbours are listed, so longer bonds may be left out. HSE06 often makes so wide a gap too narrow, by a few tenths of an eV or, in the widest, by over 2 eV, so levels may lie further from one edge or both than is given, and one just inside the true gap may be missed. The edges' error also passes into the formation energies of charged states, and of those with a shallow or localised carrier."]}, "run_times": {"this_property": ["Our DFT code, r²SCAN single point (16 atoms, 63 k-points): 8 s on 4 vCPUs (AMD EPYC).", "Our DFT code, HSE06 single point with band energies (16 atoms, 32 k-points, bands at 3 k-points): 47 s on 16 vCPUs (AMD EPYC).", "Our DFT code, r²SCAN single point with band energies (16 atoms, 108 k-points, bands at 4 k-points): 12 s on 4 vCPUs (AMD EPYC).", "Our DFT code, r²SCAN DFPT Γ-point phonons, permittivity and Born charges with their ground state (16 atoms, 63 k-points, 63-point k-mesh for the density and further k-points of its own for the field's response): 95 s on 16 vCPUs (Intel Xeon).", "pydefect, finite-size charge corrections, 50 runs: 1 to 3 s each on 4 vCPUs, summing to 1.8 min.", "Its runs, timed or not, include those on the perfect crystal, and any on an element, but not those behind its hull of competing phases."]}}